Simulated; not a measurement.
{"material": "amorphous Ge₂₂In₁₄Te₆₄", "family": "selector and phase-change alloys", "design": {"base": "Te", "second": "Ge", "second_percent": 22, "third": "In", "third_percent": 14, "fourth": null, "fourth_percent": 0}, "nominal_atomic_percent": {"Ge": 22.0, "In": 14.0, "Te": 64.0}, "method": "One cell of this glass, which learned potentials quenched from the melt and DFT then relaxed. One cell's values scatter about the glass's. The melts were cooled under a load, which was chosen to bring six trial glasses near their measured densities. So fast a quench leaves more disorder than a real glass has, and the composition may really crystallise or unmix. VASP then calculated the cells in r²SCAN+rVV10 at one k-point, without spin. A cell counts as relaxed if no force is over 0.15 eV/Å. A learned potential proposes how the ions follow a strain or a field, and directions in which it slides are pinned. That can leave one cell's modulus a fifth too high. The moduli are Voigt's averages, an upper bound. Neighbours are counted within 0.4 Å of the sum of their covalent radii but not across four-membered rings, and their means are over the atoms. The mean bond length averages each kind of bond's median. The formation energy is from the elements' crystals and molecules, whose runs had their own cutoff and k-meshes, with no correction. The electrons' responses are plain r²SCAN's. The spectrum is of independent electrons on a finer mesh, with the empty bands raised by HSE06's shift. Tauc's line is fitted where α is 100,000 to 400,000 per cm. The index is at 1550 nm, from that spectrum alone. The index leaves out the defects' absorption, below the Tauc gap or under 0.25 eV in r²SCAN. A nearly gapless cell's index can be a fifth from the others'.", "check_against_measurements": {"summary": "Against measurements on chalcogenide films and glasses, this method's mean error, and its root-mean-square error in a change, were: density 3% low and 4% (32 cases, and 1 with no value); Young's modulus 14% low and 20% (32 cases); index 7% high and 11% (18 cases); dielectric constant κ 4% high and 24% (8 cases, and 2 with no value); Tauc gap 22% low and 29% (27 cases). Over amorphous materials of all sorts, they were 1% high and 2% for 50 bond lengths, and 1% high and 13% for 53 coordination numbers. Between like materials the Tauc gap did no better than predicting no change. There were too few cases to judge dielectric constant κ. No formation energy or thermal conductivity was compared.", "properties": {"density": {"bar": "met", "least_change_taken_as_resolved": "10%"}, "Young's modulus": {"bar": "missed, with an error in a change of 20%, against a bar of 13% and 44% for predicting no change", "least_change_taken_as_resolved": "22%"}, "refractive index": {"bar": "missed, with an error in a change of 11%, against a bar of 3.5% and 22% for predicting no change", "least_change_taken_as_resolved": "13%"}, "mean bond length": {"bar": "missed, with an error in a change of 2.7% among films, against a bar of 2% and 22% for predicting no change", "least_change_taken_as_resolved": "4%"}, "mean coordination number": {"bar": "missed, with an error in a change of 13% (15% among films), against a bar of 10% and 69% for predicting no change", "least_change_taken_as_resolved": "17%"}}, "failed": {"Tauc gap, between like materials": "an error in a change of 29%, against a bar of 9% and 24% for predicting no change"}}, "atoms_in_the_cell": {"Ge": 22, "In": 14, "Te": 64}, "density_g_per_cm3": 5.626, "youngs_modulus_gpa": 26.469, "mean_coordination": 2.96, "mean_bond_length_angstrom": 2.773, "formation_energy_ev_per_atom": -0.073, "refractive_index": 4.306, "tauc_gap_ev": 0.533, "bulk_modulus_gpa": 19.493, "shear_modulus_gpa": 10.391, "hse06_gap_between_levels_at_gamma_ev": 0.28, "failures": ["It gave no response to a field. Its gap in r²SCAN is under 0.25 eV, which is too narrow for a finite field."], "structure_from_the_learned_potential": {"cubic_cell_side_angstrom": 14.867, "positions_angstrom": {"Ge": [[9.3, 10.393, 13.78], [11.114, 3.542, 6.473], [4.626, 2.15, 2.31], [14.681, 13.283, 9.181], [5.339, 9.176, 4.409], [10.872, 8.436, 1.51], [6.178, 12.265, 7.385], [4.558, 4.858, 4.824], [13.803, 1.898, 9.494], [12.204, 12.694, 9.563], [13.566, 11.035, 5.17], [11.659, 2.253, 2.732], [10.366, 12.278, 6.324], [9.83, 3.05, 14.482], [0.162, 12.277, 13.103], [7.126, 11.712, 11.027], [12.083, 6.032, 0.879], [13.137, 14.751, 5.391], [0.649, 8.19, 1.395], [7.05, 10.025, 1.522], [2.312, 7.864, 12.068], [3.077, 12.278, 9.583]], "In": [[8.007, 14.245, 13.41], [0.225, 14.79, 1.332], [14.342, 3.076, 12.748], [4.547, 6.437, 0.975], [10.273, 7.873, 6.819], [6.583, 7.521, 11.67], [4.745, 13.134, 3.898], [13.839, 6.701, 4.635], [5.902, 0.292, 9.925], [6.782, 3.119, 12.374], [4.914, 4.049, 8.841], [6.046, 1.277, 5.741], [13.301, 5.407, 8.83], [13.225, 8.954, 13.453]], "Te": [[11.012, 7.048, 9.473], [2.144, 7.399, 9.475], [4.336, 2.522, 11.163], [7.588, 14.413, 1.312], [1.518, 13.817, 11.264], [8.496, 9.339, 10.181], [1.347, 12.634, 2.741], [14.247, 8.047, 9.063], [13.594, 4.295, 6.158], [13.369, 9.843, 1.217], [0.262, 6.839, 13.3], [0.975, 9.394, 3.942], [1.692, 3.41, 14.386], [11.791, 12.76, 3.954], [8.4, 5.421, 12.037], [10.54, 4.567, 2.439], [10.749, 0.781, 0.817], [10.513, 8.139, 13.386], [3.937, 11.005, 5.591], [8.14, 7.589, 2.777], [5.402, 12.653, 1.212], [9.153, 1.581, 12.077], [7.325, 13.711, 5.172], [13.239, 13.618, 14.459], [0.486, 3.926, 10.149], [9.217, 5.283, 6.068], [6.619, 3.421, 3.987], [4.161, 6.232, 13.019], [10.435, 1.513, 4.93], [4.953, 10.488, 9.695], [6.779, 3.038, 0.352], [7.824, 10.089, 4.276], [5.187, 6.803, 9.306], [14.21, 1.905, 3.145], [5.437, 13.706, 12.373], [9.879, 12.411, 12.317], [12.269, 10.746, 7.655], [5.498, 7.058, 5.914], [4.07, 14.139, 7.983], [9.763, 11.11, 1.332], [3.495, 0.735, 4.561], [14.434, 5.708, 2.074], [6.749, 9.789, 13.524], [8.802, 5.288, 9.115], [0.654, 13.096, 5.392], [3.031, 3.905, 6.731], [1.14, 11.217, 8.239], [3.314, 10.282, 12.517], [14.091, 10.562, 11.408], [1.548, 7.232, 5.571], [4.273, 9.039, 2.004], [7.104, 2.342, 8.136], [8.083, 13.399, 9.116], [11.374, 14.423, 7.651], [2.559, 0.848, 0.032], [7.971, 9.415, 7.457], [13.293, 0.623, 11.723], [3.099, 4.541, 2.622], [7.261, 5.826, 0.555], [0.415, 0.626, 7.787], [11.771, 8.581, 4.539], [11.376, 2.955, 9.072], [1.821, 11.08, 14.74], [12.054, 4.542, 13.409]]}}, "structure_relaxed_by_dft": {"cubic_cell_side_angstrom": 14.972, "positions_angstrom": {"Ge": [[9.278, 10.528, 13.935], [11.178, 3.462, 6.52], [4.685, 2.183, 2.315], [14.821, 13.368, 9.332], [5.282, 9.286, 4.417], [10.979, 8.529, 1.496], [6.242, 12.386, 7.477], [4.607, 4.887, 4.851], [13.842, 1.89, 9.514], [12.271, 12.762, 9.63], [13.787, 11.031, 5.204], [11.69, 2.299, 2.733], [10.545, 12.317, 6.304], [9.836, 3.18, 14.496], [0.143, 12.375, 13.221], [7.292, 11.863, 11.104], [12.119, 6.08, 0.823], [13.167, 14.815, 5.268], [0.685, 8.122, 1.358], [7.144, 10.075, 1.542], [2.219, 7.852, 12.129], [3.117, 12.389, 9.695]], "In": [[8.039, 14.411, 13.626], [0.264, 14.802, 1.39], [14.406, 2.959, 12.87], [4.545, 6.551, 0.943], [10.448, 7.876, 6.939], [6.599, 7.723, 11.735], [4.863, 13.254, 3.984], [13.897, 6.581, 4.601], [6.066, 0.337, 9.992], [6.74, 3.224, 12.409], [4.891, 4.146, 8.91], [6.024, 1.361, 5.833], [13.421, 5.469, 8.811], [13.28, 8.971, 13.511]], "Te": [[11.139, 7.025, 9.634], [2.165, 7.479, 9.511], [4.317, 2.52, 11.165], [7.781, 14.523, 1.435], [1.596, 13.909, 11.417], [8.7, 9.473, 10.279], [1.354, 12.643, 2.866], [14.417, 8.117, 8.943], [13.673, 4.185, 6.171], [13.523, 9.792, 1.206], [0.073, 6.755, 13.168], [1.104, 9.313, 3.904], [1.65, 3.309, 14.522], [12.029, 12.725, 3.893], [8.381, 5.515, 12.103], [10.658, 4.66, 2.546], [10.795, 0.923, 0.732], [10.525, 8.227, 13.559], [3.958, 11.158, 5.683], [8.159, 7.594, 2.946], [5.563, 12.73, 1.311], [9.151, 1.637, 12.217], [7.373, 13.887, 5.332], [13.339, 13.684, 14.607], [0.38, 3.924, 10.257], [9.364, 5.297, 6.146], [6.692, 3.445, 4.014], [4.155, 6.285, 13.083], [10.428, 1.465, 4.928], [5.003, 10.626, 9.825], [6.709, 3.258, 0.284], [7.796, 10.098, 4.306], [5.295, 6.904, 9.322], [14.257, 1.822, 3.154], [5.543, 13.876, 12.461], [9.877, 12.551, 12.446], [12.41, 10.798, 7.743], [5.305, 7.174, 5.965], [4.171, 14.238, 8.088], [9.86, 11.214, 1.366], [3.529, 0.725, 4.562], [14.488, 5.698, 1.985], [6.663, 10.039, 13.578], [8.909, 5.296, 9.237], [0.602, 13.333, 5.476], [3.079, 3.876, 6.741], [1.22, 11.318, 8.321], [3.211, 10.289, 12.591], [14.064, 10.728, 11.522], [1.524, 7.101, 5.512], [4.359, 9.221, 1.949], [7.155, 2.477, 8.21], [8.265, 13.546, 9.159], [11.476, 14.486, 7.654], [2.602, 0.779, 0.08], [8.215, 9.539, 7.569], [13.353, 0.569, 11.739], [3.155, 4.601, 2.655], [7.302, 5.986, 0.55], [0.467, 0.604, 7.904], [11.936, 8.614, 4.632], [11.396, 2.919, 9.117], [1.809, 11.162, 14.832], [12.15, 4.536, 13.492]]}}, "run_times": ["melt and quench on a learned NEP in LAMMPS, and an anneal on PET-MAD-S 1.6, 6 runs (100 atoms): 1,011 to 1,235 s each on 4 vCPUs (AMD EPYC).", "r²SCAN+rVV10 relaxation in VASP, 6 runs (100 atoms): 503 to 1,126 s each on 16 vCPUs (AMD EPYC).", "r²SCAN response to a field in VASP, with no result: 118 s on 16 vCPUs (AMD EPYC).", "r²SCAN+rVV10 elastic constants in VASP, 6 runs (100 atoms): 908 to 2,248 s each on 16 vCPUs (AMD EPYC, Intel Xeon).", "HSE06 levels in VASP, 4 runs (100 atoms): 185 to 364 s each on 16 vCPUs (AMD EPYC).", "r²SCAN optical spectrum in VASP, 4 runs (100 atoms): 579 to 743 s each on 16 vCPUs (AMD EPYC, Intel Xeon).", "r²SCAN response to a field in VASP, 3 runs (100 atoms): 2,655 to 4,815 s each on 16 vCPUs (AMD EPYC).", "r²SCAN+rVV10 force constants in VASP, 3 runs (100 atoms): 787 to 1,090 s each on 16 vCPUs (AMD EPYC)."]}